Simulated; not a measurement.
{"formula": "SrCaRu2O6", "space_group": "Pmc2_1", "property": "Mössbauer parameters", "of": {"nucleus": "99Ru"}, "method": {"name": "r²SCAN", "program": "dft", "known_error": "In our tests its isomer shifts missed 11 measured ones by 0.06 mm/s on average, of a range of 1.9."}, "notes": ["The parameters are for atoms at rest. Velocities are for the γ ray of 89.4 keV. The coupling is eQVzz, for the excited level's tabulated quadrupole moment Q of +231 mb (Stone, IAEA, INDC(NDS)-0833, 2021).", "The hyperfine field rests on the calculated magnetic order, leaves out its orbital and dipolar parts, which can be as large, and isn't given as a value. In our tests on two oxides, with parallel spins, it was 0.9 and 2.9 times the measured one.", "The isomer shift is against Ru metal, from the density at the nucleus by a straight line that is fitted to the measured shifts of 11 sites. Four of those are complex ions, which we calculated in salts of our own choice. We haven't compared this nucleus's calculated couplings with measured ones.", "The gradients are those of the magnetic state, whose order, uneven filling of the orbitals or slight distortion can give a site a gradient or an asymmetry that the structure's symmetry forbids.", "The gradient at Ru depends on how its open d shell is filled, which spin–orbit coupling, left out here, can change. In our tests on four salts of Fe with nearly degenerate d orbitals, the splittings were mostly 1.6 to 3 times too large.", "The remaining notes are on the crystal's structure and ground state.", "Without a U, r²SCAN can turn an insulating oxide or halide with moments into a metal.", "r²SCAN can give a metal moments that are too large, or that the real one lacks, and can choose the wrong order."], "caution": "Some of these results are doubtful; see the notes after them.", "structure": {"cell": {"a": 7.783, "b": 5.461, "c": 5.535}, "sites": [["Sr", "2a", 0, 0.2424, 0], ["Ca", "2b", 0.5, 0.2596, 0.0871], ["Ru", "4c", 0.2547, 0.2485, 0.5374], ["O", "2a", 0, 0.3121, 0.5435], ["O", "2b", 0.5, 0.1644, 0.515], ["O", "4c", 0.2209, 0.043, 0.2457], ["O", "4c", 0.297, 0.4565, 0.8293]], "relaxed_in": "r²SCAN", "starting_structure": "a calculated one from the Materials Project"}, "values": {"sites": {"Ru": {"isomer_shift_mm_per_s": -0.32, "quadrupole_coupling_mm_per_s": -0.08, "Vzz_1e21_V_per_m2": -1.05, "asymmetry": 0.49, "Vzz_axis": "at 57° to its shortest bond (to O)", "contact_hyperfine_field_T": null}}}, "ground_state": {"method": "r²SCAN", "program": "dft", "energy_above_hull_meV_per_atom": 11, "magnetic_order": "ferromagnetic"}, "notes_on_the_results": {"notes": ["At Ru, a coarser mesh of k-points changes the quadrupole coupling by 0.01 mm/s.", "At Ru the calculation gives a contact hyperfine field of −29.4 T, counted as positive along the crystal's net spin moment.", "By Löwdin's projections, Ru's d orbitals hold 6.25 electrons, and dxy + dx²−y² − (dxz + dyz)/2 − dz² is −0.03, with z along the axis of Vzz. These counts move charge from anions to cations, so they compare only between sites with like neighbours, and to about 0.03 electron. A positive imbalance makes Vzz more positive, but uneven p orbitals, which aren't counted, often outweigh it.", "The remaining notes are on the crystal's structure and ground state.", "The ground state leaves out spin–orbit coupling, which is strong on Ru, and can change or remove the moments, and with them the order and any gap."]}, "run_times": {"this_property": ["r²SCAN single point with electric field gradients, 2 runs (20 atoms, spin-polarised): 60 s (392 k-points) and 98 s (768 k-points) on 16 vCPUs (AMD EPYC).", "r²SCAN single point (20 atoms, 448 k-points, spin-polarised): 93 s on 16 vCPUs (AMD EPYC).", "Together these used 67 vCPU-minutes."]}}